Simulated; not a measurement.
{"formula": "Na5AgSi2S7", "space_group": "C2/c", "property": "electric field gradients and quadrupole couplings", "method": {"name": "r²SCAN", "program": "dft", "known_error": "In our tests on 74 crystals, 83 quadrupole couplings of various elements lay typically 10% from the measured ones, and within 25% four times in five, though small ones can be far off."}, "notes": ["The gradients are for atoms at rest. Vzz is the tensor's principal value of largest size. A coupling is the size of eQVzz/h, for the isotope's tabulated quadrupole moment Q (Stone, IAEA, INDC(NDS)-0833, 2021). A site's number counts its element's sites in the structure's order.", "The remaining notes are on the crystal's structure and ground state.", "r²SCAN puts Cu's and Ag's filled d levels too high, so such a compound's gap is typically 0.6 to 1.1 eV too narrow, and can close."], "caution": "Some of these results are doubtful; see the notes after them.", "values": {"sites": {"Na1": {"Vzz_1e21_V_per_m2": 1.18, "asymmetry": 0.92, "Vzz_axis": "towards a neighbouring S", "isotope": "23Na", "quadrupole_coupling_size_MHz": 2.96, "highest_NQR_line_MHz": 1.68}, "Na2": {"Vzz_1e21_V_per_m2": 0.74, "asymmetry": 0.42, "Vzz_axis": "at 81° to its shortest bond (to S)", "isotope": "23Na", "quadrupole_coupling_size_MHz": 1.87, "highest_NQR_line_MHz": 0.962}, "Na3": {"Vzz_1e21_V_per_m2": -1.1, "asymmetry": 0.71, "Vzz_axis": "towards a neighbouring S", "isotope": "23Na", "quadrupole_coupling_size_MHz": 2.76, "highest_NQR_line_MHz": 1.49}, "Ag": {"Vzz_1e21_V_per_m2": 8.99, "asymmetry": 0.12}, "Si": {"Vzz_1e21_V_per_m2": 2.19, "asymmetry": 0.1}, "S1": {"Vzz_1e21_V_per_m2": -11.0, "asymmetry": 0.97, "isotope": "33S", "quadrupole_coupling_size_MHz": 18.5, "highest_NQR_line_MHz": 10.6}, "S2": {"Vzz_1e21_V_per_m2": 10.9, "asymmetry": 0.42, "isotope": "33S", "quadrupole_coupling_size_MHz": 18.3, "highest_NQR_line_MHz": 9.44}, "S3": {"Vzz_1e21_V_per_m2": 10.6, "asymmetry": 0.3, "isotope": "33S", "quadrupole_coupling_size_MHz": 17.9, "highest_NQR_line_MHz": 9.06}, "S4": {"Vzz_1e21_V_per_m2": 11.3, "asymmetry": 0.18, "isotope": "33S", "quadrupole_coupling_size_MHz": 19.0, "highest_NQR_line_MHz": 9.54}}}, "structure": {"cell": {"a": 9.081, "b": 10.108, "c": 14.634, "beta": 103.98}, "sites": [["Na", "4a", 0, 0, 0], ["Na", "8f", 0.1213, 0.3546, 0.0828], ["Na", "8f", 0.2467, 0.2213, 0.3604], ["Ag", "4e", 0, 0.9135, 0.25], ["Si", "8f", 0.1581, 0.4249, 0.8589], ["S", "4e", 0, 0.4621, 0.25], ["S", "8f", 0.066, 0.2446, 0.8923], ["S", "8f", 0.1388, 0.1091, 0.1841], ["S", "8f", 0.1937, 0.4362, 0.4704]], "relaxed_in": "r²SCAN", "starting_structure": "a guess, made by putting other elements into another crystal's structure, and relaxing or resizing it with learned potentials"}, "ground_state": {"method": "r²SCAN", "program": "dft", "energy_above_hull_meV_per_atom": 0, "magnetic_order": "none"}, "notes_on_the_results": {"notes": ["Where the asymmetry is near 1, Vzz's sign and axis say little."]}, "run_times": {"this_property": ["r²SCAN single point with electric field gradients (30 atoms, 72 k-points): 13 s on 16 vCPUs (Intel Xeon)."]}}